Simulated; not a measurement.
{"formula": "LiGdF4", "space_group": "I4_1/a", "property": "the electronic and static permittivities, Born charges and optical vibrations at Γ", "method": {"name": "the dielectric response, starting from the crystal as relaxed in HSEsol", "program": "our DFT code", "run_in": "HSEsol", "as_run": ["Our DFT code calculated the response to a field and the vibrations at Γ by perturbation theory in HSEsol, for the relaxed crystal, in its magnetic order. The force constants come from a coarser k-mesh than usual, on which soft polar vibrations come out too soft."], "by_quantity": ["birefringence: HSEsol, of the electrons alone, at long wavelengths; in size", "refractive index: HSEsol, of the electrons alone, at long wavelengths"], "in_general": "Perturbation theory gives the electronic permittivity and, except in most magnets, the Born charges. Where it can't take the ground state's functional, another stands in. Harmonic vibrations give the ions' part. Against measurements, r²SCAN's electronic permittivity was typically 5% off (HSE06's 2%), at worst 31% high or 66% low, and the top frequency 3%. Across 120 crystals, r²SCAN's static permittivity was typically 4% off below 20, and 21% above. Our DFT code gives the electrons' response and force constants. A repeat uses VASP. Our own scripts take slopes where runs give only forces or Berry phases, impose symmetry and sum rules, find the modes, and apply Gonze and Lee's formulas."}, "caution": "Some of these results are doubtful; see the notes after them.", "structure": {"origin_choice": 2, "cell": {"a": 5.182, "c": 10.872}, "sites": [["Li", "4a", 0, 0.25, 0.125], ["Gd", "4b", 0, 0.25, 0.625], ["F", "16f", 0.1607, 0.0295, 0.7944]], "relaxed_in": "HSEsol", "starting_structure": "a calculated one, made by putting other elements into a structure from the Materials Project or the Crystallography Open Database and relaxing it with the learned potential PET-OMat"}, "values": {"electronic_permittivity": 2.26, "static_permittivity": 7.9, "refractive_index": 1.502, "birefringence": 0.035, "lowest_optical_vibration_at_Γ_in_cm⁻¹": 122, "highest_vibration_at_Γ_without_the_longitudinal_shift_in_cm⁻¹": 453, "highest_vibration_at_Γ_with_the_longitudinal_shift_in_cm⁻¹": 568}, "notes_on_the_results": {"notes": ["Our DFT code calculated the response to a field and the vibrations at Γ by perturbation theory in HSEsol, for the relaxed crystal, in its magnetic order. The force constants come from a coarser k-mesh than usual, on which soft polar vibrations come out too soft.", "Electronic permittivity ε∞, with the ions held: 2.22 in the plane of a and b and 2.33 along c, with a mean of 2.26. Well below the gap and above the vibrations, the mean gives a refractive index of 1.502, and the birefringence is 0.035, with the higher index for a field along c.", "Born charges in e, as means over directions: Li +1.11, Gd +3.65, F −1.19 (principal values −1.64, −1.19 and −0.74).", "Static permittivity, with the ions free and the cell held: 7.85 in the plane of a and b and 7.86 along c, with a mean of 7.85. Of the 5.60 that the ions add to the mean, 1.82 comes from the vibration at 132 cm⁻¹ (kinetic energy 90% F), 0.94 from that at 198 cm⁻¹ (85% F and 12% Gd) and 0.91 from that at 277 cm⁻¹ (76% F and 19% Gd). The polar vibrations' mean frequency, weighted by what each adds and taken over inverse squares, is 189 cm⁻¹.", "Optical vibrations at Γ, without the longitudinal shift, run from 122 to 453 cm⁻¹, and number 33. The lowest one's kinetic energy is 68% Gd and 31% F, and the highest one's 71% Li and 29% F. With the field that a long polar wave brings, the highest frequency in any direction is 568 cm⁻¹, and that vibration's kinetic energy is 59% Li and 36% F."]}, "run_times": {"this_calculation": ["Our DFT code, HSEsol DFPT Γ-point phonons with their ground state (12 atoms, 32 k-points, spin-polarised): 14 min on 16 vCPUs (AMD EPYC).", "Our DFT code, HSEsol single point (12 atoms, 16 k-points, spin-polarised): 23 s on 16 vCPUs (AMD EPYC).", "Our DFT code, HSEsol DFPT permittivity and Born charges with their ground state (12 atoms, 16 k-points, spin-polarised): 2.3 min on 16 vCPUs (Intel Xeon).", "Together these used 4.3 vCPU-hours."]}}